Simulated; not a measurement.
{"formula": "BiRhO3", "space_group": "R3c", "property": "effective masses", "method": {"name": "r²SCAN without spin–orbit coupling or phonons, as the bare bands' conductivity masses, averaged over each edge's carriers at 300 K", "program": "The DFT code and BoltzTraP2 26.3.1", "known_error": "We have no test on the edges of a gap that may lie between d levels, whose masses depend strongly on the functional."}, "notes": ["A carrier's mass is the harmonic mean over directions.", "The distance to the next band is the least at one k-point, among the states within 0.1 eV of the edge.", "Spin–orbit coupling on its heavy atoms can change the masses markedly.", "Coordinates of k are in the reciprocal axes of the conventional cell.", "The remaining notes are on the crystal's structure and ground state.", "With spin–orbit coupling a gap in r²SCAN is usually too narrow, so it needn't be nearer the real one than the gap without."], "caution": "Some of these results are doubtful; see the notes after them.", "structure": {"cell": {"a": 5.692, "c": 13.243}, "sites": [["Bi", "6a", 0, 0, 0], ["Rh", "6a", 0, 0, 0.2323], ["O", "18b", 0.0935, 0.3647, 0.3002]], "relaxed_in": "r²SCAN", "starting_structure": "a calculated one from the Alexandria database"}, "values": {"electron_mass_mₑ": 1.1, "electron_masses_by_direction_mₑ": {"in the ab plane": 0.97, "along c": 1.3}, "electron_density_of_states_mass_mₑ": 1.9, "effective_density_of_conduction_states_at_300_K_per_cm3": 6.7e+19, "conduction_bottom_at": "Γ", "distance_to_the_next_conduction_band_eV": 0.0, "hole_mass_mₑ": 1.6, "hole_masses_by_direction_mₑ": {"in the ab plane": 1.7, "along c": 1.5}, "hole_density_of_states_mass_mₑ": 5.2, "effective_density_of_valence_states_at_300_K_per_cm3": 3e+20, "valence_top_at": "near k = (0, 0.53, 0.13)", "distance_to_the_next_valence_band_eV": 0.19}, "ground_state": {"method": "r²SCAN", "program": "dft", "energy_above_hull_meV_per_atom": 37, "magnetic_order": "none"}, "notes_on_the_results": {"notes": ["Two bands meet at the conduction bottom, to within 5 meV.", "The gap of these bands, 0.78 eV, is well under HSE06's with spin–orbit coupling, 1.83, but HSE06 can overstate the gaps of such compounds, so either may be the nearer.", "The remaining notes are on the crystal's structure and ground state.", "Another structure of this formula, one built by analogy with a form of CaRhO₃, in space group Cmcm, lies 37 meV per atom below the crystal.", "Another structure of this formula, one from the Materials Project in space group Pnma, lies 12 meV per atom below the crystal.", "In our tests on compounds of Rh, Ir, Pd, Pt or Au with oxygen or a halogen, so narrow a gap in r²SCAN was typically 45 to 65% narrower than HSE06's, which may itself be too wide."]}, "run_times": {"this_property": ["r²SCAN single point with band energies, 3 runs (10 atoms, 6×6×6 k-mesh): from 5 s (bands at 1 k-point) to 18 s (bands at 160 k-points) on 4 vCPUs, summing to 34 s.", "r²SCAN single point with band energies, 4 runs (10 atoms, 6×6×6 k-mesh): from 14 s (bands at 283 k-points) to 15 s (bands at 320 k-points) on 16 vCPUs (AMD EPYC), summing to 57 s.", "BoltzTraP2, band interpolation and Boltzmann transport (10 atoms, 4 bands, 721 irreducible k-points): 39 s on 4 vCPUs (Intel Xeon).", "Together these used 20 vCPU-minutes."]}}